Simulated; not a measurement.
{"formula": "AlTi4N3", "space_group": "P6_3/mmc", "property": "a calculation that gave no result", "of": "the optical frequencies, with the atoms that move in each", "method": {"name": "lattice dynamics at Γ, starting from the crystal as relaxed in PBE0", "program": "our DFT code", "in_general": "The harmonic frequencies at the zone centre of the primitive cell are calculated in the ground state's own method and magnetic order, for a metal or an insulator. They leave out the longitudinal shift, anharmonicity and the rest of the zone, so they can't show that a crystal is stable. Against 15 or more crystals' measurements, r²SCAN's and HSE06's highest frequency was typically 2 or 3% off, more if soft. Our DFT code gives the force constants, or VASP the forces on displaced atoms, from which our own scripts take them. The scripts impose the crystal's symmetry and the acoustic sum rule, and find the modes."}, "notes": ["Its times may leave out other runs that it had begun."], "structure": {"cell": {"a": 2.963, "c": 23.258}, "sites": [["Al", "2c", "1/3", "2/3", 0.25], ["Ti", "4e", 0, 0, 0.1544], ["Ti", "4f", "1/3", "2/3", 0.054], ["N", "2a", 0, 0, 0], ["N", "4f", "1/3", "2/3", 0.6051]], "relaxed_in": "PBE0", "starting_structure": "a measured one from the Crystallography Open Database"}, "notes_on_the_results": {"notes": ["It was stopped before it finished."]}, "run_times": {"this_calculation": ["Our DFT code, PBE0 finite-difference Γ-point phonons with their ground state, unfinished (16 atoms, 867 k-points): 10 h on 32 vCPUs (Intel Xeon)."]}}